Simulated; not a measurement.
{"formula": "Ag2BeSnSe4", "space_group": "I-42m", "property": "point defect", "of": {"defect": "interstitial H"}, "method": {"name": "r²SCAN+rVV10 supercell at one k-point, searched from several starting structures in PBEsol, corrected for its size, and set against HSE06's band edges", "program": "VASP 6.6.1, with our DFT code for the band edges and the permittivity, and pydefect 0.10.1 for the correction", "known_error": "Hydrogen's levels were 0.07 eV from measured ones on average in eight semiconductors; formation energies were 0.5 eV off for Schottky and Frenkel pairs, nearly all in halides, and a like calculation of neutral oxygen vacancies was 0.8 eV off."}, "notes": ["Charges from +1 to −1 were calculated, in a supercell of 48 atoms whose images lie 10.8 Å apart. There, at one mean-value k-point, away from Γ, VASP relaxed eleven defect structures with PBEsol, and then, with r²SCAN+rVV10, the best at each charge that the defect held. A relaxation stops, often at its first step in the second functional, once it is predicted to gain under 4 meV more in the first or 8 meV in the second, and that gain is counted. One that runs out of steps may have up to 50 meV left. The size correction (after Kumagai and Oba) uses a static permittivity of 9.5 to 12.0 by axis, from our DFT code's perturbation theory with r²SCAN. That functional gives this crystal a direct gap of only 0.19 eV, so the permittivity is a rough one, from a coarse k-mesh that avoids the points of high symmetry.", "H₂ is taken as no richer than at 1000 K and 1 bar, and all else is at 0 K.", "Only its likeliest places were calculated, so a lower one may have been missed. Only the nearest neighbours are listed, so longer bonds may be left out.", "The remaining notes are on the crystal's structure and ground state.", "The ground state's two gaps alone don't show whether spin–orbit coupling has inverted the bands.", "r²SCAN+rVV10 puts Cu's and Ag's filled d levels too high, so such a compound's gap is typically 0.6 to 1.1 eV too narrow, and can close."], "caution": "Some of these results are doubtful; see the notes after them.", "structure": {"cell": {"a": 5.52, "c": 12.643}, "sites": [["Ag", "4d", 0, 0.5, 0.25], ["Be", "2a", 0, 0, 0], ["Sn", "2b", 0, 0, 0.5], ["Se", "8i", 0.2254, 0.2254, 0.1116]], "relaxed_in": "r²SCAN+rVV10", "starting_structure": "a calculated one, made by putting other elements into a structure from the Materials Project or the Crystallography Open Database and relaxing it with the learned potential PET-OMat"}, "values": {"host_band_gap_eV": 0.72, "stable_charges": [1, 0], "further_charges_may_be_stable": true, "transition_levels": [{"charges": "+1/0", "above_valence_band_eV": null, "below_conduction_band_eV": null}], "formation_energy_with_fermi_level_at_valence_band_top_eV": {"+1": 0.92, "0": null, "-1": 2.45}, "formation_energy_with_fermi_level_in_mid_gap_eV": 1.28, "growth_for_these_energies": {"favours_the_defect": "most", "chemical_potentials_from_elements_at_0_K_eV": {"H": -0.71}, "in_equilibrium_with": ["H₂ gas at 1000 K and 1 bar"]}}, "ground_state": {"method": "r²SCAN+rVV10", "program": "our DFT code", "energy_above_hull_meV_per_atom": 54, "magnetic_order": "none"}, "notes_on_the_results": {"notes": ["Aligned by the mean electrostatic potential, HSE06's valence-band top lies 0.35 eV below r²SCAN+rVV10's, and its conduction-band bottom 0.22 eV above r²SCAN+rVV10's, whose gap is 0.15 eV with the supercell's settings. These values leave out spin–orbit coupling, which narrows the ground state's gap by 0.06 eV. Unless it is said below, a deep level stays put while those edges move, so its depth changes by that edge's shift.", "The level (+1/0) isn't settled: at a charge of 0, not every starting structure settled in the search for a distortion that traps its electron. It isn't known whether the defect can turn negative.", "At a charge of +1, it has 1 Se at 1.52 Å, and one Ag atom has moved 0.9 Å away from it.", "At a charge of −1 it or the atoms near it can rearrange, but the best such structure that was found misses being stable by 0.09 eV where it comes nearest: it has 1 Se at 1.51 Å, and one Ag atom has moved 0.8 Å away from it.", "These further numbers aren't settled. A state at a charge of 0 isn't counted, since some of the charge is in a band. If it is counted, then by r²SCAN+rVV10's own states, at +1, 0 and −1, (+1/0) lies 0.20 eV inside the conduction band. A carrier in a wide orbital is counted from its band edge there, and moves with it from r²SCAN to HSE06. The energy of so spread an electron depends on the cell. At its one k-point, the perfect crystal's lowest empty level lies 0.46 eV above the conduction-band bottom.", "These numbers aren't settled, and are only for information. With the Fermi level at the valence-band top, the formation energy came out at 1.64 eV or less at a charge of 0. A bound isn't a run's energy, but that of the next charge with a weakly bound carrier added."]}, "run_times": {"this_property": ["Our DFT code, r²SCAN single point, 2 runs (8 atoms): 7 s (75 k-points) and 14 s (200 k-points) on 4 vCPUs (AMD EPYC).", "Our DFT code, r²SCAN single point with band energies, 3 runs (8 atoms, 147 k-points): from 9 s (bands at 3 k-points) to 18 s (bands at 70 k-points) on 4 vCPUs (AMD EPYC), summing to 37 s.", "Our DFT code, HSE06 single point with band energies, 2 runs (8 atoms, 75 k-points): 51 s (bands at 1 k-point) and 80 s (bands at 3 k-points) on 16 vCPUs (AMD EPYC).", "Our DFT code, HSE06 single point (8 atoms, 75 k-points): 19 s on 16 vCPUs (AMD EPYC).", "Our DFT code, r²SCAN single point with band energies (8 atoms, 147 k-points, bands at 4 k-points): 10 s on 4 vCPUs (Intel Xeon 6975P-C).", "Our DFT code, r²SCAN DFPT permittivity and Born charges with their ground state (8 atoms, 75 k-points): 32 min on 4 vCPUs (Intel Xeon Platinum 8124M).", "Our DFT code, r²SCAN DFPT Γ-point phonons with their ground state (8 atoms, 75 k-points): 54 min on 4 vCPUs (Intel Xeon 6975P-C).", "pydefect, finite-size charge corrections, 11 runs: 2 to 3 s each on 4 vCPUs (AMD EPYC), summing to 25 s.", "Its runs, timed or not, include those on the perfect crystal, and any on an element, but not those behind its hull of competing phases."]}}